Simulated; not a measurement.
{"material": "Zn0.67Mg0.33O with Na on 4.17% of the cation sites and compensating vacancies on 2.08% of the O sites, stress-free", "series": ["Zn0.67Mg0.33O with 2n Na on cation sites and n anion vacancies, in a cell of 48 formula units, stress-free: the number n changes"], "method": "Plane-wave PAW DFT in our DFT code, with static nuclei, in a neutral periodic cell of 48 formula units, Zn30Mg16Na2O47. Structures were searched with the learned potential PET-MAD, which also proposed the steps, and relaxed on r²SCAN+rVV10's forces at the k-point (¼, ¼, ¼). Values in r²SCAN, PBEsol and LDA are each relaxed again in that functional, on its own lattice, and HSE06's are single points on the r²SCAN+rVV10 structures. Energies, gaps and charges are taken on four k-points that include Γ, after a search for lower electronic states, which also tries spin in the main method, and in the others if the gap is narrow. A gap is between the last filled and the first empty level there, a defect's included. The smooth cutoff is centred at 570 eV, or 510 eV in HSE06. The cell's size and c/a are free, and it keeps its hexagonal or cubic shape. The cations are in one fixed quasi-random arrangement. VASP 6.6.1 repeated the r²SCAN+rVV10 points at (¼, ¼, ¼) and 600 eV. Coordinations are Hoppe's effective ones, with their weighted bond lengths. PET-MAD tried each compensating vacancy or guest anion on each site in turn, separately in each stress-free phase. The layered structure is the wurtzite's own cell, relaxed with each column's mean buckling held at zero, so it needn't be a minimum. Rock salt and zinc blende have a quasi-random arrangement of their own. Two cells' levels are lined up by the mean electrostatic potential at their O atoms. There is no vibrational, surface or interface energy.", "known_errors": ["The checks against measurements give mean differences, for r²SCAN+rVV10 unless another method is named. Our marks were set beforehand. A value's is in brackets, and changes between compositions or stresses have to be within 50% of their size, with 80% going the right way.", "The lattice constant a, against AlScN and GaScN films: 0.8% off on 13 values (mark 1%); the changes are 31% off; 9 of 9 go the right way. This met our marks.", "The ratio c/a, against AlScN, AlBN, GaScN and ZnMgO films: 0.9% off on 20 values (mark 1.5%); the changes are 33% off; 12 of 12 go the right way. This met our marks.", "The HSE06 gap, against AlScN, AlBN, AlYN and ZnMgO films: 12% off on 13 values (mark 10%); the changes are 39% off; 7 of 8 go the right way. This missed our marks.", "The dopant's share past which rock salt is lower than wurtzite, against where it first appears in films: 33% off on 4 values (mark 25%). This missed our marks. It's 49% against 35 to 40% in AlScN, 37% against 58% in ZnMgO, and 19% against 30% in AlCrN.", "Other dopants weren't checked, nor the effects of vacancies or strain.", "VASP's r²SCAN+rVV10 differs by 1% on 7 energies (of 339 meV per formula unit on average).", "In undoped crystals, on 33 energies (of 350 meV per formula unit on average), the differences from the RPA are 3% for r²SCAN+rVV10, 5% for r²SCAN, 9% for PBEsol, 6% for LDA and 4% for HSE06.", "A doped cell's stress-free phases are searched twice, the second time harder. So a lower form may remain.", "Another quasi-random arrangement of the dopants changed 36 energies between phases by 5% on average, and 27 meV per formula unit at most."], "energy_over_the_wurtzite_phase_meV_per_formula_unit": {"layered hexagonal (held flat)": {"r²SCAN+rVV10": 24.4, "r²SCAN": 36.4, "PBEsol": 39.4, "LDA": 31.1, "HSE06": 50.9, "r²SCAN+rVV10 in VASP": 23.0, "methods_agree_on_the_sign": "yes"}, "rock salt": {"r²SCAN+rVV10": -19.9, "r²SCAN": 28.7, "PBEsol": 37.2, "LDA": 9.8, "HSE06": 83.4, "r²SCAN+rVV10 in VASP": -25.0, "methods_agree_on_the_sign": "no"}, "zinc blende": {"r²SCAN+rVV10": 35.3, "r²SCAN": 35.4, "PBEsol": 30.9, "LDA": 31.0, "HSE06": 39.7, "r²SCAN+rVV10 in VASP": 35.1, "methods_agree_on_the_sign": "yes"}}, "lowest_of_these": {"r²SCAN+rVV10": "rock salt", "r²SCAN": "wurtzite", "PBEsol": "wurtzite", "LDA": "wurtzite", "HSE06": "wurtzite", "r²SCAN+rVV10 in VASP": "rock salt"}, "changes": {"from": "ZnO with Mg on 33.3% of the cation sites, stress-free", "the layered hexagonal (held flat) phase's energy over the wurtzite phase's, in meV per formula unit": {"r²SCAN+rVV10": -17.8, "r²SCAN": -17.3, "PBEsol": -15.9, "LDA": -18.8, "HSE06": -16.5, "methods_agree_on_the_sign": "yes"}, "the rock salt phase's energy over the wurtzite phase's, in meV per formula unit": {"r²SCAN+rVV10": -35.4, "r²SCAN": -36.3, "PBEsol": -35.7, "LDA": -41.0, "HSE06": -33.2, "methods_agree_on_the_sign": "yes"}, "the zinc blende phase's energy over the wurtzite phase's, in meV per formula unit": {"r²SCAN+rVV10": 6.9, "r²SCAN": 6.6, "PBEsol": 6.3, "LDA": 7.2, "HSE06": 6.1, "methods_agree_on_the_sign": "yes"}, "the wurtzite phase's gap, in eV": {"r²SCAN+rVV10": -0.17, "r²SCAN": -0.16, "PBEsol": -0.1, "LDA": -0.13, "HSE06": -0.2, "methods_agree_on_the_sign": "yes"}, "the wurtzite phase's last filled and first empty levels, in eV": {"HSE06": [-0.01, -0.21]}}, "phases": {"wurtzite": {"search": "PET-MAD relaxed 91 starts, of which 91 kept this phase, and r²SCAN+rVV10 refined 4.", "r²SCAN+rVV10": {"a_A": 3.259, "c_A": 5.161, "c_over_a": 1.583, "mean_u": 0.3875, "least_and_most_buckling_of_a_column_A": [0.18, 0.66], "volume_per_cation_site_A3": 23.74, "by_element": {"Zn": {"coordination": 3.9, "bond_A": 1.965, "bader_charge_e": 1.27}, "Mg": {"coordination": 4.0, "bond_A": 1.963, "bader_charge_e": 1.73}, "Na": {"coordination": 3.4, "bond_A": 2.19, "bader_charge_e": 0.85}, "O": {"coordination": 3.9, "bond_A": 1.968, "bader_charge_e": -1.44}}}, "r²SCAN": {"a_A": 3.268, "c_A": 5.179}, "PBEsol": {"a_A": 3.266, "c_A": 5.185}, "LDA": {"a_A": 3.226, "c_A": 5.12}, "gap_eV": {"r²SCAN+rVV10": 1.86, "r²SCAN": 1.91, "PBEsol": 1.38, "LDA": 1.46, "HSE06": 3.14}, "lowest_sites_found": [{"what": "anion vacancy", "bonded_sites": ["Na", "Zn", "Zn", "Zn"], "nearest_dopant_A": 2.0}]}, "layered hexagonal (held flat)": {"r²SCAN+rVV10": {"a_A": 3.461, "c_A": 4.322, "c_over_a": 1.249, "mean_u": 0.5, "least_and_most_buckling_of_a_column_A": [0.0, 0.0], "volume_per_cation_site_A3": 22.42, "by_element": {"Zn": {"coordination": 4.6, "bond_A": 2.034, "bader_charge_e": 1.29}, "Mg": {"coordination": 4.7, "bond_A": 2.027, "bader_charge_e": 1.74}, "Na": {"coordination": 4.3, "bond_A": 2.203, "bader_charge_e": 0.85}, "O": {"coordination": 4.7, "bond_A": 2.035, "bader_charge_e": -1.45}}}, "r²SCAN": {"a_A": 3.469, "c_A": 4.337}, "PBEsol": {"a_A": 3.467, "c_A": 4.348}, "LDA": {"a_A": 3.427, "c_A": 4.286}, "gap_eV": {"r²SCAN+rVV10": 1.59, "r²SCAN": 1.65, "PBEsol": 1.13, "LDA": 1.2, "HSE06": 2.82}, "last_filled_and_first_empty_levels'_shifts_from_the_wurtzite_phase_eV": {"HSE06": [0.35, 0.03]}}, "rock salt": {"search": "PET-MAD relaxed 91 starts, of which 91 kept this phase, and r²SCAN+rVV10 refined 12.", "r²SCAN+rVV10": {"a_A": 4.244, "volume_per_cation_site_A3": 19.11, "by_element": {"Zn": {"coordination": 5.7, "bond_A": 2.114, "bader_charge_e": 1.31}, "Mg": {"coordination": 6.0, "bond_A": 2.104, "bader_charge_e": 1.75}, "Na": {"coordination": 6.0, "bond_A": 2.241, "bader_charge_e": 0.85}, "O": {"coordination": 5.9, "bond_A": 2.114, "bader_charge_e": -1.47}}}, "r²SCAN": {"a_A": 4.256}, "PBEsol": {"a_A": 4.258}, "LDA": {"a_A": 4.204}, "gap_eV": {"r²SCAN+rVV10": 1.78, "r²SCAN": 1.83, "PBEsol": 1.29, "LDA": 1.41, "HSE06": 2.86}, "last_filled_and_first_empty_levels'_shifts_from_the_wurtzite_phase_eV": {"HSE06": [0.29, 0.01]}, "lowest_sites_found": [{"what": "anion vacancy", "bonded_sites": ["Zn", "Zn", "Zn", "Zn", "Zn", "Zn"], "nearest_dopant_A": 4.7}]}, "zinc blende": {"search": "PET-MAD relaxed 91 starts, of which 91 kept this phase, and r²SCAN+rVV10 refined 13.", "r²SCAN+rVV10": {"a_A": 4.564, "volume_per_cation_site_A3": 23.77, "by_element": {"Zn": {"coordination": 3.9, "bond_A": 1.963, "bader_charge_e": 1.25}, "Mg": {"coordination": 4.0, "bond_A": 1.96, "bader_charge_e": 1.73}, "Na": {"coordination": 3.5, "bond_A": 2.179, "bader_charge_e": 0.85}, "O": {"coordination": 3.9, "bond_A": 1.966, "bader_charge_e": -1.43}}}, "r²SCAN": {"a_A": 4.577}, "PBEsol": {"a_A": 4.577}, "LDA": {"a_A": 4.52}, "gap_eV": {"r²SCAN+rVV10": 1.66, "r²SCAN": 1.73, "PBEsol": 1.23, "LDA": 1.29, "HSE06": 2.91}, "last_filled_and_first_empty_levels'_shifts_from_the_wurtzite_phase_eV": {"HSE06": [0.06, -0.17]}, "lowest_sites_found": [{"what": "anion vacancy", "bonded_sites": ["Na", "Zn", "Zn", "Zn"], "nearest_dopant_A": 2.0}]}}, "r²SCAN+rVV10_structure_of_the_wurtzite_phase": {"cell_A": [[9.778, 0.0, 0.0], [0.0, 11.291, 0.0], [0.0, 0.0, 10.322]], "fractional_positions": {"Zn": "0.9981 0.9981 0.0011; 0.1663 0.2431 0.0031; 0.9977 0.1631 0.2487; 0.9988 0.9976 0.4971; 0.1632 0.2480 0.5003; 0.9967 0.1629 0.7500; 0.2052 0.3976 0.7718; 0.1673 0.9162 0.2512; 0.9957 0.4969 0.4362; 0.9991 0.7070 0.7628; 0.1702 0.9215 0.7520; 0.3359 0.1656 0.2550; 0.5007 0.4157 0.2535; 0.5006 0.2493 0.5022; 0.3404 0.5034 0.0075; 0.4978 0.7511 0.0029; 0.4998 0.9143 0.2487; 0.4992 0.7483 0.4993; 0.4981 0.9150 0.7520; 0.8308 0.2490 0.9977; 0.6622 0.1640 0.2500; 0.6641 0.9973 0.4991; 0.8308 0.2456 0.4991; 0.6668 0.1689 0.7490; 0.6646 0.4998 0.9995; 0.8278 0.9161 0.2492; 0.6668 0.5002 0.4991; 0.8288 0.7475 0.5027; 0.6605 0.6673 0.7506; 0.8290 0.9256 0.7486", "Mg": "0.1728 0.4082 0.2477; 0.0006 0.5018 0.0175; 0.1691 0.7520 0.0031; 0.1649 0.7487 0.5046; 0.3313 0.0009 0.0029; 0.4987 0.2514 0.9992; 0.3325 0.9975 0.4972; 0.3356 0.1623 0.7482; 0.5073 0.4188 0.7472; 0.3334 0.6681 0.2537; 0.3311 0.4981 0.5008; 0.3352 0.6652 0.7526; 0.6664 0.0003 0.9983; 0.8249 0.4088 0.2375; 0.8276 0.7519 0.9980; 0.6633 0.6679 0.2478", "Na": "0.9956 0.6798 0.2550; 0.8467 0.4223 0.7488", "O": "0.9985 0.9971 0.1928; 0.1678 0.2437 0.1929; 0.9999 0.1643 0.4410; 0.1683 0.4129 0.4408; 0.0017 0.9966 0.6902; 0.1666 0.2490 0.6947; 0.9995 0.1651 0.9417; 0.1653 0.4175 0.9507; 0.0014 0.4866 0.2091; 0.1827 0.7573 0.1879; 0.9978 0.6602 0.4747; 0.1659 0.9136 0.4446; 0.1715 0.7512 0.6970; 0.9995 0.6660 0.9445; 0.1665 0.9173 0.9421; 0.3343 0.0022 0.1936; 0.4977 0.2511 0.1903; 0.3322 0.1655 0.4474; 0.4970 0.4153 0.4453; 0.3340 0.9997 0.6885; 0.4971 0.2520 0.6951; 0.3336 0.1662 0.9390; 0.4976 0.4164 0.9383; 0.3331 0.5001 0.1973; 0.4970 0.7485 0.1935; 0.3296 0.6641 0.4462; 0.4980 0.9146 0.4412; 0.3331 0.4992 0.6928; 0.4955 0.7512 0.6913; 0.3320 0.6658 0.9417; 0.4975 0.9180 0.9437; 0.6621 0.0009 0.1888; 0.8301 0.2416 0.1912; 0.6626 0.1637 0.4413; 0.8267 0.4105 0.4340; 0.6609 0.0009 0.6915; 0.8345 0.2382 0.6866; 0.6632 0.1665 0.9414; 0.8367 0.4188 0.9656; 0.6619 0.5010 0.1932; 0.8127 0.7587 0.1824; 0.6651 0.6666 0.4389; 0.8315 0.9143 0.4432; 0.6597 0.5084 0.6860; 0.8277 0.7545 0.6974; 0.6625 0.6668 0.9417; 0.8321 0.9178 0.9389"}}, "run_times": ["one phase's search with PET-MAD, and its r²SCAN+rVV10 relaxations in our DFT code, 6 runs (95 atoms): 198 to 537 s each on 8 vCPUs (AMD EPYC, Intel Xeon).", "one route's r²SCAN+rVV10 relaxations and elastic bands in our DFT code, with starts and steps from PET-MAD (95 atoms): 1,736 s on 8 vCPUs (Intel Xeon).", "r²SCAN+rVV10 single points in our DFT code, with a search for lower electronic states and Bader charges (95 atoms): 1,441 s on 8 vCPUs (Intel Xeon).", "the phases, bands and saddle relaxed again in r²SCAN, in our DFT code, with steps from PET-MAD (95 atoms): 643 s on 8 vCPUs (AMD EPYC).", "r²SCAN single points in our DFT code, with a search for lower electronic states (95 atoms): 145 s on 8 vCPUs (AMD EPYC).", "the phases, bands and saddle relaxed again in PBEsol, in our DFT code, with steps from PET-MAD (95 atoms): 315 s on 8 vCPUs (AMD EPYC).", "PBEsol single points in our DFT code, with a search for lower electronic states (95 atoms): 137 s on 8 vCPUs (AMD EPYC).", "the phases, bands and saddle relaxed again in LDA, in our DFT code, with steps from PET-MAD (95 atoms): 434 s on 8 vCPUs (AMD EPYC).", "LDA single points in our DFT code, with a search for lower electronic states (95 atoms): 134 s on 8 vCPUs (AMD EPYC).", "HSE06 single points in our DFT code, with a search for lower electronic states (95 atoms): 40 s on one H100."]}